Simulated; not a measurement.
{"subject": "Diffusion of one H adatom on monolayer WS₂", "series": ["Adatoms on monolayer WS₂, in which the adatom changes", "H adatoms on free-standing monolayers, in which the monolayer changes"], "substrate": "The cell has W₁₆S₃₂ and one adatom, in 12.68 × 12.68 Å at 60°, and is 18.6 Å high. The sheet is free-standing, with no atom held, and its unstrained r²SCAN+rVV10 lattice constant is 3.170 Å. The clean slab was relaxed in each semilocal method, also from one random shake, which found nothing lower by over 0.02 eV.", "method": {"r²SCAN+rVV10": "Plane-wave PAW in the DFT code, with a cutoff of 510 eV (the middle of a smooth one), 2 × 2 k-points centred on Γ, Gaussian smearing of 0.01 eV extrapolated to zero, and a dipole correction. Spin is collinear, with a free moment. Each site and saddle is converged to 0.03 eV/Å on DFT's own forces, and each saddle's DFT curvature along its path is negative or nearly zero, unless a doubt says otherwise. Forces had an SCF tolerance of 1e-6 eV an atom, which is looser than the default. Each energy had the default, and the program's search for lower electronic states.", "rev-vdW-DF2": "Converged in the same way at its own lattice constant (+0.1%), with a cutoff of 510 eV. Its points began at r²SCAN+rVV10's, and it had no search of its own for other sites or paths.", "PBEsol": "Converged in the same way at its own lattice constant (-0.8%), with a cutoff of 510 eV. r²SCAN+rVV10's points didn't give its barriers, so it had a search of its own, from those paths.", "HSE06+D3(BJ)": "Single points on r²SCAN+rVV10's structures, at 510 eV, with the search for lower electronic states. D3 has its published weights, under which its coefficients can jump along a path, so the barriers are HSE06's without it. Only each route's highest saddle was repeated.", "search": "The learned potential PET-MAD-S v1.6.0, corrected to this case's 29 r²SCAN+rVV10 points, proposed the structures. From 6 unlike places it found 3 sites and traced 6 paths between sites. Exchange with the surface's atoms isn't covered. Every energy here is DFT's, but which sites a saddle joins, and the stability of each point in other directions, rest on that corrected potential.", "left_out": "The energies have no zero-point or thermal part, and no spin–orbit coupling. The cell is neutral, and the surface has no defects but those named."}, "known_errors": ["Against 87 measured barriers on flat faces, mostly of metals, r²SCAN+rVV10's median error is 26% (0.08 eV), more often too high than too low, which misses our mark of 20%. Between cases that share an adatom or a substrate and differ by over 0.1 eV, it has the right order in 169 of 186 pairs, with a mean error of 47% of the mean difference. The measurements have errors too, and those of different laboratories sometimes differ severalfold. Only 9 of them aren't on metals (Ge(001), Si(001), TiO2(110), graphene), and there the median error is 31% (0.09 eV), or 26% in PBEsol.", "Against 26 measured adsorption energies of metal atoms, nearly all on metals, r²SCAN+rVV10's median error is 26% (0.53 eV; always guessing the measured median gives 15%), and it binds too strongly in 21. That misses our mark of 10%.", "A harder search from other starts, begun on another potential, was made for 10 random cases of this sort. It changed 1 of 8 barriers by over 0.03 eV (+0.03 eV), and 1 more had a value in only one of the searches. Rearranged structures are only met by chance, and it met one over 0.1 eV below the usual search's lowest in none of those cases. In one its lowest site was 0.4 eV (15%) higher.", "In 5 random cases on sheets, a wider cell changed barriers by a mean of 0.01 eV (2% of their mean size) and at most 0.02 eV, and adsorption energies by a mean of 0.03 eV (1% of their mean size) and at most 0.08 eV. In 1 case the larger cell gave no barrier."], "meanings": "An adsorption energy is from the clean slab and the free atom, and is negative where the atom binds. A barrier for hopping is the highest saddle on the lowest route that was found from the adatom's lowest site to a copy of it, less that site's energy. A structure counts as rearranged, and not as a site, if an atom of the slab has left its place, or if the adatom lies over 2 Å below where it would touch the slab from above (by covalent radii).", "energies_eV": {"barrier for hopping, in the easiest direction": {"r²SCAN+rVV10": 0.324, "rev-vdW-DF2": 0.274, "PBEsol": 0.233, "HSE06": 0.41}, "adsorption energy": {"r²SCAN+rVV10": -0.458, "rev-vdW-DF2": -0.55, "PBEsol": -0.556, "HSE06+D3(BJ)": -0.407}}, "agreement_between_methods": ["The barrier for hopping spans 0.177 eV among these 4 methods, or 57% of their mean size.", "The adsorption energy spans 0.149 eV among these 4 methods, or 30% of their mean size.", "They agree on the sign of each energy that more than one of them gives."], "rates_per_second": {"about": "At 25, 100, 250 and 400 °C, for crossing one copy of that saddle from the site that its barrier counts from, by transition-state theory with no tunnelling or recrossing. Every method takes r²SCAN+rVV10's prefactors, which treat the adatom alone, on a held slab, as a quantum harmonic oscillator. The prefactors haven't been checked against measurements, and an error of 0.1 eV in a barrier changes a rate 49-fold at 25 °C and 5.6-fold at 400 °C.", "hopping, in the easiest direction": {"prefactor": "6.9e14, 3.4e14, 1.6e14, 1.1e14 (from vibrations of 17.6, 19.8 and 57.2 THz at the site, and 16.8 and 19.4 THz across the saddle)", "r²SCAN+rVV10": "2.3e9, 1.4e10, 1.2e11, 4.3e11", "rev-vdW-DF2": "1.6e10, 6.7e10, 3.7e11, 1.0e12", "PBEsol": "8.0e10, 2.4e11, 9.3e11, 2.1e12", "HSE06": "8.1e7, 9.8e8, 1.8e10, 9.8e10", "fastest_over_slowest": "9.8e2, 2.5e2, 51, 21"}}, "routes_in_r²SCAN+rVV10": {"barrier for hopping, in the easiest direction": "Routes of this height span the whole plane. On the corrected potential one of them has 2 moves, of 2.0 and 1.2 Å, and advances by (1.6, 2.7) Å."}, "sites_and_saddles_in_r²SCAN+rVV10": {"lowest site": {"place": "0.7 Å from a hexagon's centre", "nearest_neighbours_A": "1 S at 1.42", "height_over_the_clean_slab's_outermost_atom_A": 1.12, "most_displaced_atom_of_the_slab": "S, by 0.18 Å", "adatom's_Bader_charge_e": 0.02, "adatom's_Hirshfeld_moment_muB": 0.12, "cell's_moment_muB": 1.0, "highest_filled_and_lowest_empty_level_at_the_sampled_k_points_from_the_vacuum_eV": {"r²SCAN+rVV10": [-4.98, -4.21], "HSE06+D3(BJ)": [-5.21, -3.95]}, "atoms_around_the_adatom_A": "H 0.00 0.00 0.00; S -0.89 -0.51 -0.98; S 0.62 2.20 -1.11; S 2.22 -0.56 -1.11; W 0.61 -1.48 -2.65; W -0.97 1.26 -2.65; S -2.58 2.18 -1.11; S 0.60 -3.33 -1.11; W 2.19 1.27 -2.68; W -2.60 -1.50 -2.75"}, "saddle of the hop": {"energy_over_the_lowest_site_eV": 0.324, "place": "0.5 Å from a hexagon's centre", "nearest_neighbours_A": "2 S at 1.83, 1 S at 2.54, 1 W at 2.89", "height_over_the_clean_slab's_outermost_atom_A": 0.98, "most_displaced_atom_of_the_slab": "S, by 0.08 Å", "adatom's_Bader_charge_e": 0.05, "adatom's_Hirshfeld_moment_muB": 0.26, "cell's_moment_muB": 1.0, "highest_filled_and_lowest_empty_level_at_the_sampled_k_points_from_the_vacuum_eV": {"r²SCAN+rVV10": [-5.17, -4.36], "HSE06+D3(BJ)": [-5.33, -4.14]}, "adatom's_rough_share_of_the_motion_along_the_path": 0.67, "atoms_around_the_adatom_A": "H 0.00 0.00 0.00; S 0.42 1.51 -0.95; S -1.10 -1.12 -0.95; S 2.03 -1.18 -0.98; W -1.15 0.66 -2.56; S -2.73 1.58 -0.99; W 2.02 0.66 -2.53; W 0.44 -2.08 -2.53; S 3.61 1.57 -0.97; S 0.44 -3.92 -0.97"}}, "in_the_other_searches": {"PBEsol": {"lowest site": {"place": "0.6 Å from a hexagon's centre", "nearest_neighbours_A": "1 S at 1.46", "size_of_the_adatom's_moment_muB": 0.13}, "saddle of the easiest hop": {"place": "a bond's middle", "nearest_neighbours_A": "1 S at 1.48", "size_of_the_adatom's_moment_muB": 0.19}}}, "clean_surface": {"band_edges_on_a_Γ_centred_3x3_mesh_from_the_vacuum_eV": {"r²SCAN+rVV10": [-5.95, -3.98], "HSE06+D3(BJ)": [-6.12, -3.79]}, "the_same_at_the_k_points_of_the_adatom's_runs,_which_can_miss_the_edges": {"r²SCAN+rVV10": [-5.97, -3.7], "HSE06+D3(BJ)": [-6.19, -3.47]}}, "free_atom": {"moment_muB": {"r²SCAN+rVV10": 1.0, "rev-vdW-DF2": 1.0, "PBEsol": 1.0, "HSE06+D3(BJ)": 1.0}}, "run_times": ["r²SCAN+rVV10 scan of a sheet's lattice constant in the DFT code (3 atoms): 13 s on 8 vCPUs (AMD EPYC).", "r²SCAN+rVV10 relaxation of a clean slab (48 atoms): 66 s on 16 vCPUs (AMD EPYC).", "search for sites and paths on the learned potential PET-MAD-S v1.6.0 (49 atoms): 108 s on 8 vCPUs (AMD EPYC).", "r²SCAN+rVV10 single points that steer the search in the DFT code, 7 runs (49 atoms): 28 to 111 s each on 16 vCPUs (AMD EPYC, AMD EPYC 9755, Intel Xeon, Intel Xeon 6975P-C).", "search for sites and paths on the learned potential PET-MAD-S v1.6.0, corrected to the DFT points so far, 5 runs (49 atoms): 287 to 1,232 s each on 8 vCPUs (AMD EPYC).", "r²SCAN+rVV10 points that settle a minimum, and its search for lower states, in the DFT code (49 atoms): 307 s on 16 vCPUs (AMD EPYC).", "r²SCAN+rVV10 points that settle a saddle, and its search for lower states, in the DFT code, 2 runs (49 atoms): 320 to 349 s each on 16 vCPUs (AMD EPYC).", "r²SCAN+rVV10 single point of a clean slab, with the search for lower states, in the DFT code (48 atoms): 81 s on 16 vCPUs (Intel Xeon).", "r²SCAN+rVV10 states of a free atom in the DFT code (1 atoms): 43 s on 8 vCPUs (AMD EPYC).", "r²SCAN+rVV10 single point of a clean slab, for its band edges, in the DFT code (48 atoms): 16 s on 32 vCPUs (Intel Xeon).", "r²SCAN+rVV10 single points for the adatom's vibrations in the DFT code, 2 runs (49 atoms): 314 to 463 s each on 16 vCPUs (Intel Xeon, Intel Xeon Platinum 8488C).", "rev-vdW-DF2 scan of a sheet's lattice constant in the DFT code (3 atoms): 23 s on 8 vCPUs (AMD EPYC).", "rev-vdW-DF2 relaxation of a clean slab, 2 runs (48 atoms): 11 to 73 s each on 16 vCPUs (AMD EPYC, Intel Xeon 6975P-C).", "rev-vdW-DF2 single point of a clean slab, with the search for lower states, in the DFT code (48 atoms): 93 s on 16 vCPUs (AMD EPYC 9755).", "rev-vdW-DF2 states of a free atom in the DFT code (1 atoms): 23 s on 8 vCPUs (AMD EPYC).", "rev-vdW-DF2 points that settle a minimum, and its search for lower states, in the DFT code (49 atoms): 139 s on 16 vCPUs (AMD EPYC).", "rev-vdW-DF2 points that settle a saddle, and its search for lower states, in the DFT code, 2 runs (49 atoms): 140 to 865 s each on 16 vCPUs (AMD EPYC, Intel Xeon).", "PBEsol scan of a sheet's lattice constant in the DFT code (3 atoms): 12 s on 8 vCPUs (AMD EPYC).", "PBEsol relaxation of a clean slab, 2 runs (48 atoms): 9 to 92 s each on 16 vCPUs (AMD EPYC, Intel Xeon).", "PBEsol single point of a clean slab, with the search for lower states, in the DFT code (48 atoms): 61 s on 16 vCPUs (AMD EPYC 9755).", "PBEsol states of a free atom in the DFT code (1 atoms): 8 s on 8 vCPUs (AMD EPYC).", "PBEsol points that settle a minimum, and its search for lower states, in the DFT code (49 atoms): 236 s on 16 vCPUs (Intel Xeon).", "PBEsol points that settle a saddle, and its search for lower states, in the DFT code, 2 runs (49 atoms): 816 to 841 s each on 16 vCPUs (Intel Xeon).", "PBEsol single points that steer the search in the DFT code, 3 runs (49 atoms): 82 to 87 s each on 16 vCPUs (Intel Xeon).", "HSE06+D3(BJ) single point of a clean slab, with the search for lower states, in the DFT code (48 atoms): 31 s on one H100.", "HSE06+D3(BJ) states of a free atom in the DFT code (1 atoms): 17 s on 8 vCPUs (AMD EPYC).", "HSE06+D3(BJ) single point of a clean slab, for its band edges, in the DFT code (48 atoms): 32 s on 32 vCPUs (Intel Xeon).", "HSE06+D3(BJ) single points, with the search for lower states, in the DFT code (49 atoms): 1,659 s on 32 vCPUs (AMD EPYC 9755)."]}